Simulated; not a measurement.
{"formula": "BaIr2Ge2", "space_group": "I4/mmm", "property": "Mössbauer parameters", "of": {"nucleus": "193Ir"}, "method": {"name": "r²SCAN", "program": "dft", "known_error": "These runs use's own PAW data, which differ from the ground state's."}, "notes": ["Spin–orbit coupling is left out, which can move the gradients at and beside Ir. In our tests it moved some heavy elements' by next to nothing, and Bi's in Bi₂Se₃ by over half."], "structure": {"cell": {"a": 4.192, "c": 12.153}, "sites": [["Ba", "2a", 0, 0, 0], ["Ir", "4d", 0, 0.5, 0.25], ["Ge", "4e", 0, 0, 0.3541]], "relaxed_in": "r²SCAN", "starting_structure": "a calculated one from the Open Quantum Materials Database"}, "values": {"sites": {"Ir": {"isomer_shift_mm_per_s": -0.6, "quadrupole_splitting_mm_per_s": 1.63, "Vzz_1e21_V_per_m2": 10.6, "asymmetry": 0, "Vzz_axis": "along c"}}}, "ground_state": {"method": "r²SCAN", "program": "dft", "energy_above_hull_meV_per_atom": 0, "magnetic_order": "none"}, "notes_on_the_results": {"notes": ["The parameters are for atoms at rest. Velocities are for the γ ray of 73 keV. The splitting has the sign of eQVzz, for the ground level's tabulated quadrupole moment Q of +751 mb (Stone, IAEA, INDC(NDS)-0833, 2021).", "By Löwdin's projections in the DFT code, Ir's d orbitals hold 8.10 electrons, and dxy + dx²−y² − (dxz + dyz)/2 − dz² is −0.22, with z along the axis of Vzz. These counts move charge from anions to cations, so they compare only between sites with like neighbours, and to about 0.03 electron. A positive imbalance makes Vzz more positive, but uneven p orbitals, which aren't counted, often outweigh it.", "The isomer shift is against Ir metal, from the density at the nucleus by a straight line that is fitted to the measured shifts of 7 sites. So few sites make the known error itself unsure, and five of them are complex ions, which we calculated in salts of our own choice."]}, "run_times": {"this_property": ["r²SCAN single point with electric field gradients (5 atoms, 4,000 k-points): 47 s on 4 vCPUs (Intel Xeon).", "r²SCAN single point with electric field gradients on a coarser k-mesh as a check (5 atoms, 1,728 k-points): 25 s on 4 vCPUs (Intel Xeon).", "r²SCAN single point (5 atoms, 800 k-points): 11 s on 4 vCPUs (AMD EPYC).", "Together these used 5.5 vCPU-minutes."]}}